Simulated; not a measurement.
{"formula": "Ba3CeSn2O9", "space_group": "P-3m1", "property": "band gap", "method": {"name": "HSE06, without phonons or spin–orbit coupling, but for the values that name the coupling", "program": "dft", "known_error": "In our three tests on gaps that end in an empty f level, HSE06 without spin–orbit coupling lay 0 to 1.1 eV above the measured optical gap."}, "notes": ["The change that spin–orbit coupling makes to the gap is from HSE06 made self-consistent with it."], "structure": {"cell": {"a": 5.977, "c": 7.363}, "sites": [["Ba", "1a", 0, 0, 0], ["Ba", "2d", "1/3", "2/3", 0.3253], ["Ce", "1b", 0, 0, 0.5], ["Sn", "2d", "1/3", "2/3", 0.8406], ["O", "3e", 0.5, 0, 0], ["O", "6i", 0.1724, 0.8276, 0.6777]], "relaxed_in": "r²SCAN", "starting_structure": "a calculated one from the Alexandria database"}, "values": {"band_gap_eV": 3.99, "gap_type": "direct", "valence_top_at": "A", "conduction_bottom_at": "A", "least_direct_gap_eV": 3.99, "band_gap_with_spin_orbit_eV": 3.98, "least_direct_gap_with_spin_orbit_eV": 3.98}, "ground_state": {"method": "r²SCAN", "program": "dft", "energy_above_hull_meV_per_atom": 1, "band_gap_eV": 2.59, "band_gap_with_spin_orbit_eV": 2.53, "magnetic_order": "none"}, "run_times": {"this_property": ["HSE06 single point with band energies, 2 runs (15 atoms): 27 s (18 k-points, bands at 1 k-point) and 71 s (48 k-points, bands at 4 k-points) on 16 vCPUs (AMD EPYC).", "HSE06+SOC single point with band energies (15 atoms, 18 k-points, bands at 1 k-point): 2.1 min on 16 vCPUs (AMD EPYC).", "Together these used 60 vCPU-minutes."]}}